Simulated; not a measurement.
{"formula": "YbBiO2I", "space_group": "P2_1/m", "property": "relaxed structure and formation energy", "method": {"name": "r²SCAN", "program": "dft", "known_error": "On oxides and halides in our tests, it missed measured formation enthalpies by 0.07 eV per atom and volumes by 1% on average. Its competing phases and elements may have used any of our builds. Put on one zero, their energies agreed within 0.13 meV per atom in nine of ten, but about one magnetic run in fifty ended in another state."}, "notes": ["A learned potential took the relaxation's first steps, and DFT finished it. No distortion of lower symmetry was looked for, except any that an order of spins or orbitals brings, so the crystal may be unstable against one.", "The values with spin–orbit coupling rest on a further run, with no atom moved. All the others leave it out. In our tests on four compounds of Pb, formation energies lay 0.12 eV per atom below measured enthalpies on average without the coupling, and 0.03 below with it.", "The hull is built from a list of measured and predicted phases of these elements, in the same method. Most of those were relaxed by a learned potential and then loosely by DFT, which in a few left the potential's cell as it was.", "Without spin–orbit coupling, which lowers free atoms of Tl, Pb, Bi and Po, the cohesive energy is too high.", "A label such as O1 counts that element's sites, in the structure's order.", "r²SCAN binds trivalent Yb too weakly, by about 0.6 eV for each Yb atom beyond its usual error, and divalent YbCl₂ by 0.4, in our tests against measurement.", "Its two gaps alone don't show whether spin–orbit coupling has inverted the bands."], "caution": "Some of these results are doubtful; see the notes after them.", "structure": {"cell": {"a": 7.282, "b": 4.131, "c": 7.859, "beta": 104.58}, "sites": [["Yb", "2e", 0.1552, 0.25, 0.4208], ["Bi", "2e", 0.1535, 0.25, 0.904], ["O", "2e", 0.9887, 0.25, 0.1127], ["O", "2e", 0.988, 0.25, 0.6354], ["I", "2e", 0.5495, 0.25, 0.2936]], "relaxed_in": "r²SCAN", "before_relaxation": {"source": "a calculated one from the Open Quantum Materials Database", "space_group": "P2_1/m", "cell": {"a": 7.002, "b": 4.165, "c": 7.804, "beta": 104.62}, "sites": [["Yb", "2e", 0.1437, 0.25, 0.4117], ["Bi", "2e", 0.1633, 0.25, 0.9037], ["O", "2e", 0.9799, 0.25, 0.1069], ["O", "2e", 0.9901, 0.25, 0.6358], ["I", "2e", 0.5515, 0.25, 0.2952]]}}, "values": {"formation_energy_eV_per_atom": -1.953, "energy_above_hull_meV_per_atom": 173, "cohesive_energy_eV_per_atom": 4.2, "band_gap_eV": 0.14, "gap_is_direct": true, "least_direct_gap_eV": 0.14, "density_g_per_cm3": 7.85, "volume_Å3_per_atom": 22.88, "magnetic_order": "none", "formation_energy_with_spin_orbit_eV_per_atom": -1.875, "band_gap_with_spin_orbit_eV": 0.05, "least_direct_gap_with_spin_orbit_eV": 0.06, "dimensions_of_bonding": 3, "is_polar": false, "nearest_neighbours_Å": {"Bi–O": 2.15, "Yb–O": 2.31, "Yb–I": 3.27}, "neighbours": {"Yb": "4 O (3 at 2.31 and 1 at 2.42 Å) and 3 I (1 at 3.27 and 2 at 3.39 Å)", "Bi": "4 O (1 at 2.15, 1 at 2.26 and 2 at 2.30 Å), 2 Yb at 3.60 Å, 3 I (2 at 3.61 and 1 at 3.64 Å) and 2 Bi at 3.64 Å", "O1": "3 Bi (1 at 2.26 and 2 at 2.30 Å) and 1 Yb at 2.42 Å", "O2": "1 Bi at 2.15 Å and 3 Yb at 2.31 Å", "I": "3 Yb (1 at 3.27 and 2 at 3.39 Å) and 3 Bi (2 at 3.61 and 1 at 3.64 Å)"}, "shortest_distances_of_other_pairs_Å": {"Yb–Yb": 3.51}, "lowest_mixture_of_other_formulas": [{"formula": "Yb2O3", "space_group": "Ia-3", "share_of_atoms": 0.4, "formation_energy_eV_per_atom": -3.469, "structure_is_from": "the Materials Project"}, {"formula": "YbBi2O4I", "space_group": "P4/mmm", "share_of_atoms": 0.32, "formation_energy_eV_per_atom": -1.953, "structure_is_from": "the Materials Project"}, {"formula": "BiI3", "space_group": "R-3", "share_of_atoms": 0.213, "formation_energy_eV_per_atom": -0.535, "structure_is_from": "the Materials Project"}, {"formula": "Bi", "share_of_atoms": 0.067}], "energy_above_that_mixture_meV_per_atom": 173}, "notes_on_the_results": {"notes": ["With a gap as narrow as this crystal's, r²SCAN can put the wrong valley lowest, as it does in Ge.", "Through its 4 O and 3 I, Yb shares a face with 1 Bi, edges with 6 Yb and 3 Bi, and corners with 6 Bi. Through its 4 O and 3 I, Bi shares a face with 1 Yb, edges with 3 Yb and 6 Bi, and corners with 6 Yb.", "The formation energy is relative to fcc Yb, rhombohedral Bi, O₂ molecules and solid I₂.", "Another structure of this formula, one built by analogy with a form of CaBiO₂I, in space group I4mm, lies 20 meV per atom below the crystal. That structure has a formation energy of −1.973 eV per atom and 21.7 Å³ per atom, and is listed with 5 atoms in its primitive cell. On its own mesh of k-points, that structure's gap is zero in r²SCAN (a full calculation may find another magnetic order, and a gap that differs by about 1 eV).", "No moments survive from a start with parallel spins.", "The band gap is direct, at a point near k = (0.16, 0.36, 0.23). The valence bands are as high at a point near k = (0.13, 0.32, −0.33), to within 0.01 eV. r²SCAN puts ytterbium's filled 4f states too high, so the real gap may be much wider than r²SCAN's. Here k is in the reciprocal axes of the conventional cell."]}, "run_times": {"relaxation_and_ground_state": ["The learned potential PET-MAD, first guess at the structure, which DFT may not use (10 atoms): 17 s on 4 vCPUs (AMD EPYC).", "r²SCAN single point, 6 runs (10 atoms): from 11 s (54 k-points, light settings) to 31 s (192 k-points) on 4 vCPUs (Intel Xeon), summing to 2.1 min.", "r²SCAN relaxation (10 atoms, 80 k-points, 7 steps): 18 s on 16 vCPUs (Intel Xeon).", "r²SCAN single point with band energies (10 atoms, 100 k-points, bands at 183 k-points): 13 s on 16 vCPUs (Intel Xeon).", "r²SCAN single point with band energies, 2 runs (10 atoms, 100 k-points): 31 s (bands at 30 k-points) and 32 s (bands at 51 k-points) on 4 vCPUs (Intel Xeon).", "r²SCAN+SOC single point with band energies, 2 runs (10 atoms, 54 k-points): 18 s (with a search for the band edges over many further k-points) and 23 s (bands at 16 k-points) on 16 vCPUs (Intel Xeon).", "Together these used 33 vCPU-minutes."]}}